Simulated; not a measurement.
{"formula": "SrCa2Se3", "space_group": "P-3m1", "property": "point defect", "of": {"defect": "F on Se's site", "site": ["Se", "2d", "1/3", "2/3", 0.8217]}, "method": {"name": "r²SCAN+rVV10 supercell at one k-point, searched from several starting structures in PBEsol, corrected for its size, and set against HSE06's band edges", "program": "VASP 6.6.1, with our DFT code for the band edges and the permittivity, and pydefect 0.10.1 for the correction"}, "notes": ["Charges from +1 to −1 were calculated, in a supercell of 54 atoms whose images lie 12.8 Å apart. There, at one mean-value k-point, away from Γ, VASP relaxed eleven defect structures with PBEsol, and then, with r²SCAN+rVV10, the best at each charge that the defect held. A relaxation stops, often at its first step in the second functional, once it is predicted to gain under 4 meV more in the first or 8 meV in the second, and that gain is counted. One that runs out of steps may have up to 50 meV left. The size correction (after Kumagai and Oba) uses a static permittivity of 10.6 to 10.7 by axis. Of two sites it is on the one that is lowest at a charge of +1, by 0.45 eV in PBEsol. Its other charges were started only there, and on another site its levels may differ.", "The remaining notes are on the crystal's structure and ground state.", "The gap in r²SCAN+rVV10 is typically 20 to 30% too narrow, by our tests."], "caution": "Some of these results are doubtful; see the notes after them.", "structure": {"cell": {"a": 4.255, "c": 10.437}, "sites": [["Sr", "1a", 0, 0, 0], ["Ca", "2d", "1/3", "2/3", 0.3388], ["Se", "1b", 0, 0, 0.5], ["Se", "2d", "1/3", "2/3", 0.8217]], "relaxed_in": "r²SCAN+rVV10", "starting_structure": "a calculated one from the Open Quantum Materials Database"}, "values": {"host_band_gap_eV": 2.97, "stable_charges": [1, 0], "transition_levels": [{"charges": "+1/0", "above_valence_band_eV": 2.92, "below_conduction_band_eV": 0.05, "kind": "shallow donor"}], "formation_energy_with_fermi_level_at_valence_band_top_eV": {"+1": -1.6, "0": 1.32}, "formation_energy_with_fermi_level_in_mid_gap_eV": -0.12, "growth_for_these_energies": {"favours_the_defect": "most", "chemical_potentials_from_elements_at_0_K_eV": {"F": -6.43, "Se": -4.67}, "in_equilibrium_with": ["the phases into which the crystal would decompose, in its place", "elemental Ca", "solid CaSe from the Materials Project", "solid CaF₂ from the Materials Project"]}}, "ground_state": {"method": "r²SCAN+rVV10", "program": "our DFT code", "energy_above_hull_meV_per_atom": 9, "magnetic_order": "none"}, "notes_on_the_results": {"notes": ["Aligned by the mean electrostatic potential, HSE06's valence-band top lies 0.30 eV below r²SCAN+rVV10's, and its conduction-band bottom 0.21 eV above r²SCAN+rVV10's, whose gap is 2.46 eV with the supercell's settings. Unless it is said below, a deep level stays put while those edges move, so its depth changes by that edge's shift.", "The level (+1/0) is shallow: no deeper state of its electron was found by a search that began in PBEsol, and a hydrogen-like model with a calculated band mass of 0.39 free-electron masses binds it by roughly 0.047 eV.", "At a charge of +1, it has 3 Sr at 2.52 Å, where Se had 3 Ca at 2.97 Å and 3 Sr at 3.08 Å (of which 3 Ca are now 3.78 Å away), and lies 0.9 Å off the site.", "These energies put the crystal 9 meV per atom above its competing phases of other formulas, which is within the functional's error, so it is taken as level with them, which narrows the chemical potentials' range or fixes them.", "At a charge of −1 the extra electrons spread widely from each of the search's usual starting structures that settled in PBEsol, whose conduction band lies too low. So four distorted starting structures were relaxed again at a k-point where that band lies 0.55 eV higher. None gave a settled structure with those electrons localised in the gap. A DX centre isn't ruled out.", "F₂ is taken as no richer than at 1000 K and 1 bar, and all else is at 0 K. With the Fermi level less than 1.60 eV above the valence-band top its energy is below zero, so it would form until it had pushed the Fermi level back.", "Only the nearest neighbours are listed, so longer bonds may be left out. HSE06 often makes so wide a gap too narrow, by a few tenths of an eV or, in the widest, by over 2 eV, so levels may lie further from one edge or both than is given, and one just inside the true gap may be missed. The edges' error also passes into the formation energies of charged states, and of those with a shallow or localised carrier."], "on_the_method": {"known_error": "Twenty donors' levels were 0.15 eV from measured ones on average, but the seven deeper than 0.1 eV were 0.4 off and the worst 1.4; formation energies were 0.5 eV off for Schottky and Frenkel pairs, nearly all in halides, and a like calculation of neutral oxygen vacancies was 0.8 eV off."}}, "run_times": {"this_property": ["Our DFT code, r²SCAN single point, 2 runs (6 atoms): 6 s (81 k-points) and 8 s (243 k-points) on 4 vCPUs (AMD EPYC).", "Our DFT code, r²SCAN single point with band energies, 2 runs (6 atoms, 81 k-points): 7 s (bands at 11 k-points) and 13 s (bands at 58 k-points) on 4 vCPUs (AMD EPYC).", "Our DFT code, HSE06 single point with band energies (6 atoms, 81 k-points, bands at 1 k-point): 24 s on 16 vCPUs (AMD EPYC).", "Our DFT code, r²SCAN single point with band energies (6 atoms, 144 k-points, bands at 4 k-points): 8 s on 4 vCPUs (Intel Xeon).", "Our DFT code, r²SCAN DFPT Γ-point phonons, permittivity and Born charges with their ground state (6 atoms, 81 k-points, further k-points of its own for the field's response): 14 s on 16 vCPUs (AMD EPYC).", "pydefect, finite-size charge corrections, 10 runs: 2 s each on 4 vCPUs, summing to 20 s.", "Its runs, timed or not, include those on the perfect crystal, and any on an element, but not those behind its hull of competing phases."]}}